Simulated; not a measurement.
{"defect": "interstitial O", "place": "1.9 Å into the amorphous HfO₂ from interface 2, the first interface of SiO₂ with HfO₂", "stack": "HfO₂/SiO₂ on Si(001)", "series": ["interstitial O in a stack of HfO₂/SiO₂ on Si(001), by its depth at interface 2, the first interface of SiO₂ with HfO₂"], "model": "The clean cell has 289 atoms and is 10.9 × 10.9 Å in the plane. It repeats 16 Å of Si, 6 Å of amorphous SiO₂, 10 Å of amorphous HfO₂ and 6 Å of amorphous SiO₂, with no vacuum. The cell is a periodic stack of 16 Å of Si(001), at its own r²SCAN lattice in the plane, and 10 Å of amorphous HfO₂, of about 9.5 g/cm³, with 6 Å of amorphous SiO₂ between them on each side. The channel's two faces have 24 Si–O and 4 Si–H bonds, and 2 Si–Si between their own atoms. The film has just enough oxygen to close every shell. The learned potentials NEP89 and PET-MAD melted the film and cooled it over about 160 ps, with restraints that kept the faces' chosen bonds, the layers and a small dipole, and kept it from crystallising. It was chosen from several such quenches for a clean gap and a weak field in the channel, in r²SCAN. r²SCAN made and undid 24 defects in it, to let it settle, and relaxed its atoms and its period. A real interface has many local structures, and this is only one model.", "method": "Plane-wave PAW DFT in our DFT code, with waves that fade out about a cutoff of 510 eV and end at 561, the one k-point (¼, ¼, ¼) and 0.01 eV of Gaussian smearing. The meta-GGA r²SCAN and the screened hybrid HSE06 each relaxed all the atoms, at a fixed lattice. The learned potential PET-MAD, which knows no charge, relaxed 74 starts near this site and proposed 23 forms. Rough neutral single points, and then the relaxed states' orbitals, suggested which charges could be stable with the Fermi level between about -1.6 and 2.7 eV on HSE06's scale below. No charge past ±4 was tried, nor past ±2 in a cell that differs from the clean one only by an O atom or an added H. r²SCAN relaxed the likeliest forms, and some that were built by rule, with the charge 0, −1 or −2. In each charge that it held, it also relaxed any new form among the lowest two that another learned potential found from those forms and 32 or more distortions. That search had two rounds, whose starts and forms are counted together, repeats included. The second had more and other distortions, and handed up to twice as many forms to r²SCAN. HSE06 relaxed the lowest of them and further starts, with the charge 0, −1 or −2. Each charge's lowest state was then solved again, in every functional, with a free spin and a search for lower electronic states. A charge counts only if it stays at the defect. Its periodic images are removed by this study's own solution of Komsa and Pasquarello's model, with a Gaussian charge and a fitted dipole between layers of calculated permittivity, lined up at the far atoms. As a check, HSE06 relaxed each state again in a cell of twice the area, without that search. A layer's band edges are calculated apart, in the same functional on a k-mesh, and lined up by the potential at its inner atoms. They are the bulk material's, and lack a thin layer's confinement, though a monolayer's are those of the lone sheet. A crystal's have r²SCAN's shift from spin–orbit coupling, which nothing else has, and a glass's lie in the tails of its bands. No energy has vibrations or temperature.", "known_errors": "Against 10 measured levels of dangling bonds at Si and SiC under SiO₂, HSE06 was 0.58 eV off on average (28% of the gap). That failed our check, as it did no better between like cases than predicting no change. On Si its +1/0 levels were on average 0.31 eV too low (28%), and its 0/−1 levels 0.13 eV too high (12%). On SiC those of a C adatom over a second-layer C, which may not be the measured centre, were 2.01 eV too high (62%). Against 46 measured levels of main-group defects in bulk crystals, placed in the middle of such stacks' channels, HSE06 gave a value for 43, and was 0.13 eV off on average (7% of the gap). That missed our marks, but beat predicting no change between like cases. Against 24 measured levels of transition metals placed likewise, HSE06 was 0.18 eV off on average (13% of the gap). That passed our check. Against 9 measured levels in insulators, which are less surely assigned, HSE06 gave a value for 7, and was 0.54 eV off on average (8% of the insulator's calculated gap), mostly too low. That missed our marks, but beat predicting no change between like cases. Against 36 measured valence offsets at insulators, HSE06 was 0.73 eV off on average (36% of their size), mostly too low. That missed our marks, but beat predicting no change between like cases. HSE06's isotropic hyperfine couplings were a median of 22% from 9 measured ones. That missed our marks, but beat predicting no change between like cases. This stack's HSE06 barrier for holes from Si into amorphous SiO₂, as a mean over its interfaces, is 0.61 eV (14%) under the median of 4 laboratories' measurements. This stack's HSE06 barrier for holes from amorphous HfO₂ into amorphous SiO₂, as a mean over its interfaces, is 0.54 eV (53%) under the median of 2 laboratories' measurements. This stack's HSE06 barrier for electrons from the valence edge of Si into amorphous SiO₂, as a mean over its interfaces, is 0.63 eV (15%) under the median of 2 laboratories' measurements. A 4×4 k-mesh moved r²SCAN's formation energies of seven defects by up to 0.03 eV (about 1%) in a stack on Si that is 12 Å wide, and a Si vacancy's by 0.18 eV (about 5%) in one of 11 Å. The search for forms had one round unless the method says two, and it can miss a lower one, above all in a glass. After one round, a harder search put some charge over 0.1 eV lower in r²SCAN in 18 of 70 random defects, by 0.55 eV on average (19% of those formation energies) and up to 1.3. After two, a third round did so in 8 of 50 others, by 0.47 eV on average (23% of those formation energies) and up to 1.0. A state with fewer than two unpaired electrons had our DFT code's light search for lower electronic states, and its standard one lowered none of 180 such states. In 139 defects, VASP's r²SCAN levels on the same structures differed by 0.02 eV on average (0.8% of the first layer's HSE06 gap).", "notes": ["The defect may have further levels in its own layer's wider gap, since a charge whose orbital lies in the bands of Si can't be kept on it here.", "At a level outside the gap of Si, one of the two charges would in time give its carrier to those bands. It stays at the defect here, since this thin cell's gap is wider or its own atoms hold it."], "conventions": "Edges, levels and orbitals count from each functional's own valence edge of Si, where that layer comes nearest to the defect. A formation energy has the Fermi level there, and exchanges atoms with O₂ molecules. Atoms keep their numbers in the clean stack. The near atoms' places count from the defect's centre, with z across the layers. Each is at its periodic image nearest that, so a bond may cross the cell's edge. An IAO charge is an atom's charge in our DFT code's intrinsic atomic orbitals. A distortion includes any shift of whole layers against each other, which so small a cell can exaggerate.", "band_edges_eV": {"HSE06": {"Si": {"valence": 0.0, "conduction": 1.13}, "amorphous SiO₂": {"valence": -3.5, "conduction": 3.97}, "amorphous HfO₂": {"valence": -3.19, "conduction": 2.36}}, "HISS": {"Si": {"valence": 0.0, "conduction": 1.41}, "amorphous SiO₂": {"valence": -4.02, "conduction": 4.52}, "amorphous HfO₂": {"valence": -3.62, "conduction": 2.74}}, "TASK": {"Si": {"valence": 0.0, "conduction": 1.0}, "amorphous SiO₂": {"valence": -3.25, "conduction": 5.24}, "amorphous HfO₂": {"valence": -2.93, "conduction": 2.39}}, "r²SCAN": {"Si": {"valence": 0.0, "conduction": 0.76}, "amorphous SiO₂": {"valence": -2.91, "conduction": 3.45}, "amorphous HfO₂": {"valence": -2.68, "conduction": 1.76}}, "G₀W₀ from HSE06, in the bulk crystal, on HSE06's scale, with no like correction to the defect's levels": {"known_error": "G₀W₀'s edges aren't shown to be better than the hybrids'. It has no vertex terms or vibrations, its gap of Si is 1.41 eV, or 26% over the 1.12 measured at room temperature, and a start from r²SCAN made seven crystals' gaps 6 to 15% narrower.", "Si": {"valence": -0.55, "conduction": 0.86}}}, "lowest held charges as the Fermi level rises through the gap of Si": {"HSE06": ["−2"], "HISS": ["−2"], "TASK": ["−2"], "r²SCAN": ["−2"]}, "charge_transition_levels": [{"charges": "0/−2", "eV": {"HSE06": -1.38, "HISS": -1.27, "TASK": -1.84, "r²SCAN": -1.75}, "against Si": {"under the valence edge": ["HSE06", "HISS", "TASK", "r²SCAN"]}, "in_HSE06": {"both_charges_can_be_the_lowest": true, "mass_weighted_distortion_angstrom_root_u": 16.1, "note": "The two charges differ in their bonds, so the distortion and any relaxation energy include that rebonding, which may have a barrier.", "from the edges of Si, eV": {"over_valence": -1.38, "under_conduction": 2.5}, "from the edges of amorphous SiO₂, eV": {"over_valence": 2.13, "under_conduction": 5.34}, "from the edges of amorphous HfO₂, eV": {"over_valence": 1.82, "under_conduction": 3.74}, "eV in a cell of twice the area": -1.32}}], "charge_states": [{"charge": "0", "formation_energy_eV": {"HSE06": 0.45, "HISS": 0.38, "r²SCAN": 0.34}, "in_HSE06": {"net_spin_moment_mu_B": 0, "atoms": [{"atom": "O290", "bonds_angstrom": {"O195": 1.453, "Hf253": 2.129, "Hf182": 2.136}, "bond_angles_degrees": [71.8, 97.5, 162.6], "iao_charge": -0.41}, {"atom": "O173", "bonds_angstrom": {"Si135": 1.606, "Hf140": 1.972}, "bond_angles_degrees": [150.2], "iao_charge": -0.85, "iao_charge_in_the_clean_stack": -0.85}, {"atom": "Hf208", "bonds_angstrom": {"O128": 2.072, "O125": 2.107, "O256": 2.117, "O286": 2.141, "O277": 2.172, "O273": 2.227, "O200": 2.26}, "iao_charge": 1.55, "iao_charge_in_the_clean_stack": 1.54}, {"atom": "Hf239", "bonds_angstrom": {"O241": 1.955, "O231": 1.979, "O215": 2.066, "O256": 2.097, "O132": 2.174, "O121": 2.636}, "iao_charge": 1.64, "iao_charge_in_the_clean_stack": 1.62}, {"atom": "O273", "bonds_angstrom": {"Hf283": 2.02, "Hf274": 2.108, "Hf208": 2.227}, "bond_angles_degrees": [103.1, 104.5, 135.9], "iao_charge": -0.78, "iao_charge_in_the_clean_stack": -0.81}], "new_bonds_angstrom": {"O121–Hf239": 2.64, "Hf182–O290": 2.14, "O195–O290": 1.45, "Hf253–O290": 2.13}, "broken_bonds_angstrom": {"O173–Hf208": 2.96, "Hf239–O273": 2.89}, "largest_move_of_a_host_atom_angstrom": {"within 5 Å": 0.46, "beyond": 0.38}, "included_correction_for_periodic_images_eV": 0.0, "near_atoms_angstrom": {"O290": [0.0, 0.0, 0.0], "O195": [0.06, 1.45, 0.02], "Hf253": [2.05, 0.57, 0.04], "Hf182": [-2.06, -0.18, -0.55], "O263": [-1.98, 0.87, 1.34], "O197": [2.35, -1.24, 0.84], "O164": [-1.57, 0.29, -2.4], "O259": [1.62, 1.41, -2.02], "O125": [-2.35, -1.63, 1.02], "Hf144": [-1.14, 2.79, 1.17], "O270": [0.15, -2.09, 2.57], "O121": [2.83, -0.65, -1.67], "O262": [0.61, -0.74, -3.3], "Hf174": [-1.61, -1.21, 2.81], "Si189": [1.95, 0.03, -2.87], "O244": [1.42, 0.5, 3.14], "O179": [2.52, 2.09, 1.39], "O286": [-3.07, -1.75, -1.35], "O215": [-3.84, 0.81, -0.44], "O231": [4.03, 0.9, -0.12], "Hf274": [-4.04, 1.18, 1.7], "Hf208": [-4.1, -2.59, 0.33], "Hf140": [-2.56, -3.14, -2.7], "O277": [-2.66, -4.21, 0.18], "O273": [-4.83, -0.73, 1.31], "O256": [5.07, -1.87, -0.69], "Hf239": [5.34, 0.09, -1.36], "O132": [5.12, 2.2, -1.84], "O128": [-4.82, -3.12, 2.19], "O173": [-4.43, -3.7, -2.4], "O241": [5.32, -0.35, -3.27], "Hf283": [5.42, -1.39, 3.11], "O200": [-5.14, -4.58, 0.03], "Si135": [5.39, -4.63, -1.65]}}, "change of HSE06's formation energy in a cell of twice the area, eV": 0.01, "higher_forms_without_the_electronic_search": {"r²SCAN": [{"eV_higher": 0.7, "net_spin_moment_mu_B": 0, "new_bonds_angstrom": {"O197–O290": 1.49, "Hf216–O290": 2.35, "Hf253–O290": 2.19, "Hf268–O290": 2.17}, "broken_bonds_angstrom": {"O197–Hf216": 2.99}}, {"eV_higher": 0.73, "net_spin_moment_mu_B": 0, "new_bonds_angstrom": {"O121–Hf239": 2.73, "O197–O290": 1.5, "Hf216–O290": 2.39, "Hf253–O290": 2.17}}, {"eV_higher": 0.8, "net_spin_moment_mu_B": 0, "new_bonds_angstrom": {"Hf123–O290": 2.11, "O137–Hf174": 2.32, "Hf268–O290": 2.2, "O270–O290": 1.46}, "broken_bonds_angstrom": {"Hf123–O270": 3.08}}, {"eV_higher": 1.07, "net_spin_moment_mu_B": 0, "new_bonds_angstrom": {"Hf174–O290": 2.07, "O270–O290": 1.49}}]}}, {"charge": "−2", "formation_energy_eV": {"HSE06": -2.3, "HISS": -2.16, "r²SCAN": -3.16}, "in_HSE06": {"net_spin_moment_mu_B": 0, "atoms": [{"atom": "O290", "bonds_angstrom": {"Hf182": 2.056, "Hf253": 2.156, "Hf174": 2.172}, "bond_angles_degrees": [94.4, 113.3, 134.5], "iao_charge": -0.79}, {"atom": "Hf174", "bonds_angstrom": {"O125": 1.941, "O270": 2.002, "O172": 2.069, "O290": 2.172, "O193": 2.265, "O263": 2.311}, "iao_charge": 1.57, "iao_charge_in_the_clean_stack": 1.59}, {"atom": "O279", "bonds_angstrom": {"Hf274": 2.06, "Hf283": 2.109, "Hf148": 2.145}, "bond_angles_degrees": [102.0, 121.4, 135.6], "iao_charge": -0.77, "iao_charge_in_the_clean_stack": -0.81}], "new_bonds_angstrom": {"Hf174–O290": 2.17, "Hf182–O290": 2.06, "O195–Hf260": 2.51, "Hf253–O290": 2.16}, "broken_bonds_angstrom": {"Hf174–O279": 3.22}, "largest_move_of_a_host_atom_angstrom": {"within 5 Å": 0.82, "beyond": 0.27}, "localised_orbitals": [{"eV": -2.86, "spin": "both", "filling": 1.0, "share_on_the_near_atoms": 0.44, "largest_shares": {"O290": 0.21, "O218": 0.14, "O261": 0.14, "O195": 0.09}}], "included_correction_for_periodic_images_eV": -0.51, "near_atoms_angstrom": {"O290": [-0.13, -0.63, 0.56], "Hf253": [1.63, 0.5, 0.03], "O195": [-0.18, 1.74, -0.31], "Hf182": [-1.82, -0.03, -0.45], "O263": [-1.93, 0.95, 1.47], "O164": [-1.45, 0.26, -2.39], "O121": [2.25, -0.78, -1.55], "O197": [2.44, -1.21, 0.86], "Hf174": [-1.19, -1.02, 2.42], "O259": [1.44, 1.36, -2.14], "O125": [-2.56, -1.52, 1.13], "Hf144": [-1.1, 2.88, 1.08], "Si189": [1.76, -0.04, -2.9], "O244": [1.36, 0.46, 3.09], "O179": [2.39, 2.05, 1.33], "O270": [0.39, -2.23, 2.63], "O262": [0.53, -0.79, -3.63], "O172": [-1.3, 0.2, 4.08], "Hf274": [-4.02, 1.32, 1.67], "O193": [-1.8, -2.88, 3.56], "O279": [-3.99, 0.23, 3.42], "Hf148": [-2.95, 0.93, 5.16], "Hf283": [5.48, -1.28, 3.02]}}, "change of HSE06's formation energy in a cell of twice the area, eV": 0.11, "higher_forms_without_the_electronic_search": {"r²SCAN": [{"eV_higher": 0.33, "net_spin_moment_mu_B": 0, "new_bonds_angstrom": {"Hf182–O290": 1.93, "O195–Hf260": 2.42, "Hf253–O290": 2.02}}]}}], "to_add_to_HSE06's_formation_energies_eV": {"with O from amorphous SiO₂ that is in equilibrium with the element Si": 4.29, "with O from amorphous HfO₂ that is in equilibrium with the element Hf": 5.2}, "charges_tried_and_not_held": {"HSE06": {"−1": "a hole lay in the stack's own filled states, wholly or in part"}, "r²SCAN": {"−1": "a hole lay in the stack's own filled states, wholly or in part"}}, "agreement_of_the_functionals": {"formation_energies_of_one_sign": "2 of 2"}, "run_times": ["r²SCAN relaxation in our DFT code, 16 runs (289 to 290 atoms): 156 to 1,440 s each on 16 vCPUs (AMD EPYC, AMD EPYC 9755, Intel Xeon, Intel Xeon 6975P-C).", "search of the defect's forms with the learned potential PET-MAD, 2 runs (290 atoms): 367 to 440 s each on 16 vCPUs (AMD EPYC, Intel Xeon).", "r²SCAN single point with a search for lower states in our DFT code, 3 runs (289 to 290 atoms): 184 to 254 s each on 32 vCPUs (AMD EPYC).", "r²SCAN rough single points on the proposed forms in our DFT code, 6 runs (290 atoms): 121 to 338 s each on 16 vCPUs (AMD EPYC, Intel Xeon).", "relaxations with a learned potential, and not DFT, 4 runs (290 atoms): 9 to 24 s each on one shared H100.", "HSE06 relaxation in our DFT code, 4 runs (289 to 290 atoms): 481 to 4,092 s each on 32 vCPUs (AMD EPYC).", "HSE06 single point with a search for lower states in our DFT code, 3 runs (289 to 290 atoms): 74 s each on one H100.", "HISS single point with a search for lower states in our DFT code, 2 runs (290 atoms): 99 to 103 s each on one H100.", "HISS single point with a search for lower states in our DFT code (289 atoms): 100 s on one H200.", "TASK single point with a search for lower states in our DFT code, 2 runs (290 atoms): 22 to 27 s each on one H100.", "TASK single point with a search for lower states in our DFT code (289 atoms): 215 s on 32 vCPUs (AMD EPYC).", "r²SCAN relaxation in our DFT code (289 atoms): 23 s on one H100.", "HSE06 relaxation in our DFT code (578 atoms): 81 s on one H200.", "HSE06 relaxation in our DFT code, 2 runs (579 atoms): 81 to 104 s each on one H100."]}